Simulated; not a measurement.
{"formula": "Sr2MnGe2O7", "space_group": "P-42_1m", "property": "magnetocrystalline anisotropy and orbital moments", "method": {"name": "r²SCAN with spin–orbit coupling, in the projected form, by second variation, without the spins' canting", "program": "dft", "known_error": "On insulators with first-row d³ or high-spin d⁵ ions in our tests, it missed the measured anisotropy by up to 0.35 meV per magnetic atom. On eight of those in the DFT code, second variation missed by up to 0.13 meV, which was half of that crystal's measured value, and gave the wrong sign for one with a tiny anisotropy. r²SCAN has no unique form for spins that can tilt. On 60 random magnets with small cells, in the DFT code but with older PAW data and coarser k-meshes, the spin–orbit part in its multicollinear form, which we trust less, differed from the projected form's by a median of 21%, and had the other sign for 6."}, "notes": ["These values belong to the calculated collinear order, which may well not be the real one, and another order would have others.", "The anisotropy is for 0 K, and includes the dipolar energy.", "An element's sites are numbered as they come in the structure.", "The remaining notes are on the crystal's structure and ground state.", "In our tests on oxides of divalent Mn or Ni, the gap in r²SCAN with a U was mostly too narrow, by up to 1.8 eV.", "r²SCAN+U can choose the wrong magnetic order, or give one to a crystal that really has none."], "caution": "Some of these results are doubtful; see the notes after them.", "structure": {"cell": {"a": 8.295, "c": 5.319}, "sites": [["Sr", "4e", 0.1661, 0.6661, 0.4941], ["Mn", "2a", 0, 0, 0], ["Ge", "4e", 0.3591, 0.8591, 0.0564], ["O", "2c", 0, 0.5, 0.8127], ["O", "4e", 0.3614, 0.8614, 0.7326], ["O", "8f", 0.0806, 0.1843, 0.7834]], "relaxed_in": "r²SCAN+U (U = 1.7 eV on Mn)", "starting_structure": "a calculated one from the Materials Project"}, "values": {"anisotropy_constant_MJ_per_m3": 0.042, "anisotropy_energy_meV_per_magnetic_atom": 0.048, "easy_axis": "c", "direction_is_clear_of_the_known_error": false}, "ground_state": {"method": "r²SCAN+U", "program": "dft", "energy_above_hull_meV_per_atom": 0, "magnetic_order": "antiferromagnetic"}, "notes_on_the_results": {"notes": ["In the calculated order, spins are parallel out to 5.32 Å, and opposed in all of the Mn–Mn pairs at 5.87 Å and in all at 7.92 Å. The real crystal's pattern can be another.", "Spin–orbit coupling is added to the collinear state by second variation. In r²SCAN the spin moments within atomic spheres are Mn ±4.01, O3 ±0.04 μB. This calculation leaves out the U, so its moments and gap differ from the ground state's. Without spin–orbit coupling, and on a rough k-mesh, the gap is about 1.9 eV.", "The easy axis comes out as c. Spins at right angles to it, along a, cost 0.048 meV per magnetic atom more, so K = 0.042 MJ/m³, to within about 0.001 from the k-points and their smearing. K is less than semilocal functionals usually miss by in an insulator, so which direction is easier isn't settled.", "In meV per magnetic atom, the energy along a less that along c is made of +0.0147 from spin–orbit coupling in second variation and +0.0329 from the dipolar fields between the atoms (without a sample's shape). Half the change in each element's spin–orbit energy is Sr −0.0017, Mn +0.0051, Ge +0.0064, O +0.0047. That splits what two elements cause together equally between them, and would add up to the first part if second order were exact.", "Orbital moments projected on orthogonalised (Löwdin) atomic orbitals are all under 0.002 μB.", "The dipolar part is summed over the spin density of the run without spin–orbit coupling. It leaves out each atom's field on itself, taking an atom to be all the points that lie nearest to it. With touching spheres as the atoms, it would be +0.0358 meV per magnetic atom, in place of +0.0329.", "In its projected form, r²SCAN sees the spin density only along the direction that is being tested, so a tilt of the spins away from that direction has no exchange field. Symmetry lets the spins cant when they lie along some of these directions. The projected form leaves out the energy of that canting, which can exceed the whole anisotropy, and reverse its sign. Second variation in the multicollinear form, which includes canting but can also give an ion a false anisotropy, above all one of spin ½, would make the whole energy along a less that along c +0.048 meV per magnetic atom, in place of +0.048.", "The finest k-mesh has 360 points, with a smearing of 0.05 eV. The directions are compared by their free energies at that smearing. The PAW data and the cutoff, of 594 eV, are the defaults of the DFT code."]}, "run_times": {"this_property": ["r²SCAN single point (24 atoms, 45 k-points, spin-polarised): 40 s on 4 vCPUs (Intel Xeon).", "NumPy and SciPy, dipolar sum over the spin density: 29 s on 4 vCPUs (Intel Xeon).", "r²SCAN single point with force-theorem magnetic anisotropy, continued from the converged state, 2 runs (24 atoms, 45 k-points, 360-point k-mesh for the non-self-consistent bands, spin-polarised): 6.3 to 7.8 min each on 4 vCPUs (Intel Xeon).", "Together these used 61 vCPU-minutes."]}}